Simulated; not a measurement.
{"property": "core-level binding energies and their shifts (XPS)", "surface": "bare monoclinic HfO₂(-111)", "species": "What this step leaves on the surface.", "step": "Dissociative adsorption, on bare monoclinic HfO₂(-111): SiCl₄ dissociates at its bond to Cl", "equation": "SiCl₄ → SiCl₃* + Cl*", "notation": "A star marks what is bound to the surface.", "molecules": ["SiCl₄, silicon tetrachloride"], "structure_from": "r²SCAN+rVV10 in our DFT code relaxed it, after a search with a learned potential. In that functional the step's energy is -2.86 eV, where a negative one is downhill. That doesn't show that the step occurs, and the product may have lower forms.", "series": ["Core levels after a step on several surfaces: SiCl₄ dissociates at its bond to Cl, changing the surface", "Core levels after a step on bare monoclinic HfO₂(-111): MCl₄ dissociates at its bond to Cl, changing the central atom M", "Core levels after a step on bare monoclinic HfO₂(-111): SiL₄ dissociates at its bond to L, changing the ligand L", "Core levels after a step on bare monoclinic HfO₂(-111): a precursor of Si dissociates at its bond to Cl, changing the rest of the precursor"], "slab": "The slab was cut from the bulk crystal, with 3 trilayers, of which the lowest is held. Its back is bare and relaxed. Here its cell has 72 O, 36 Hf, Si and 4 Cl in all, on 1.31 nm², which makes 0.76 of the added species per nm².", "definition": "A binding energy is the energy that takes one electron out of that atom's core shell, with the other electrons relaxed and the nuclei held, as in the main line of an X-ray photoelectron spectrum (XPS). It counts from the clean face's vacuum level, with the substrate's own lines held where they are on the clean face, as spectra are aligned in practice. A measured spectrum counts from the sample's Fermi level, and so lies several eV lower, so it's the distances between the lines here, the substrate's included, that compare with one. A shift is this line less the other, so that a positive one is a higher binding energy. Its initial-state part is the change in the depth of the shell's Kohn–Sham level without a hole, and its final-state part is the rest, which is negative where the hole is better screened. Satellites, multiplets and vibrations are left out.", "method": "Plane-wave PAW DFT in VASP 6.6.1, in r²SCAN, HSE06 and PBEsol, all on that one structure, with a cutoff of 450 eV, real-space projectors, Gaussian smearing of 0.05 eV, the Γ point, and the Coulomb kernel cut off across the vacuum. The PAW files are O, Hf_sv_GW, Si_GW and Cl_GW. Each energy is the difference of two self-consistent total energies, with and without the hole (ΔSCF). The hole is spherical and has no spin, and the rest of the core is frozen. The runs have no spin. The electron leaves the slab. Our own classical correction turns the thin slab, with a hole in every cell, into a thick solid with one hole. It treats the hole as a charge in a layered dielectric (after Komsa and Pasquarello, Phys. Rev. Lett. 110, 095505, 2013), whose permittivity is the slab's own answer to a field in r²SCAN. With a hole the bands' fillings are held, with few or no empty bands, so VASP's warnings of too few bands and of their order are expected. The energy is minimised until a step gains under 3 meV, or for at most 16 steps (twice, if those still gain over 30), in PBEsol from the ground state's orbitals, and then in each other functional from the last one's. That aims at the state which grows out of the ground state, though where the hole pulls an empty level down, electrons can drift into it. Charges are Bader's, from critic2, and count the hole's own. They're only a rough guide to a shift, since a hole makes its atom's basin swell, and the border between two atoms of one element moves easily. So a species' gain of Bader electrons overstates what the hole draws from the slab, most of all where its atom is bonded to the surface. A bond here is a distance within about 0.4 Å of the sum of two covalent radii.", "scale": "The calculation gives only differences, so each functional is made to match one measured line of each element, which no shift depends on: Si 2p3/2 at 107.1 eV in SiH4 gas (our estimate from the 107.3 eV that Ozaki et al., 2016 give for Si 2p, which we take for the doublet's centre); Cl 2p3/2 at 207.39 eV in HCl gas (as given by Beach, 1985); Hf 4f7/2 at 14.2 eV from the Fermi level in hafnium (as given by the X-Ray Data Booklet), with HSE06 made to match r²SCAN on HfCl4 gas instead; O 1s at 539.9 eV in H2O gas (as given by Ozaki et al., 2016). ", "known_errors": "Our lab check was on OH, water and small molecules on oxides, half of them on TiO₂. r²SCAN missed 14 measured shifts between two lines of one element in one sample by 0.30 eV on average, or 11% of their mean size (HSE06 by 0.31 eV and PBEsol by 0.29 eV), and by 1.1 at most, and had the right sign in 14 of the 14 of 0.2 eV or more. It missed 4 distances between lines of unlike elements by 0.34 eV on average, or 0.16% (HSE06 by 0.26 eV and PBEsol by 0.53 eV), and by 0.5 at most. That met our own marks. It had no case like this one, with such a species on this sort of substrate, so these values' errors may be larger. A transition metal's own line in a compound is less sure: r²SCAN missed 6 measured shifts of Ti, Cr, Fe and Co between gases by 0.45 eV on average, or 18% (HSE06 by 0.30 eV). The scale of Hf is set in a metallic crystal, and carries over to other materials less well. On such scales r²SCAN's binding energies of gases were off from measurements by -0.1 to +0.1 eV for Sn, -1.2 to -0.3 eV for Ti, -1.1 to -0.3 eV for Cr, +0.3 to +0.4 eV for Fe and +0.2 to +0.9 eV for Co (at most 0.3%), and no other element was tested. A distance between such a line and another element's has that error too, and shifts between like compounds should be surer. On the molecules by which we chose the PAW files, r²SCAN's shifts differed on average from those of all-electron PySCF, whose whole core relaxes, by 0.18 eV for Si (7%; 6 molecules; 0.11 eV in the final-state part alone), 0.09 eV for Cl (3%; 7 molecules; 0.03 eV in the final-state part alone), 0.04 eV for Hf (2%; 3 molecules; 0.25 eV in the final-state part alone) and 0.03 eV for O (2%; 8 molecules; 0.05 eV in the final-state part alone). In tests on a few insulators and semiconductors, a line moved by 0.03 eV on average and 0.16 at most with the holes twice as far apart, at the same coverage (21 holes, in PBEsol); by 0.03 eV on average and 0.10 at most with a thicker slab (9 holes, in PBEsol); by 0.01 eV on average and 0.08 at most with a finer k-mesh (15 holes, in PBEsol); by 0.03 eV on average and 0.13 at most with a cutoff of 600 eV and exact projectors (9 holes, in r²SCAN). Between our thin slabs of one compound, the distance of the substrate's own lines from each other varies by up to about 0.4 eV (0.7 in SrTiO₃). No shift of a surface species from a free molecule was checked against measurements, and such a one also has the error of the face's vacuum level. The lines are for this coverage, and include the field of the species in the other cells. In three PBEsol tests outside metals, a quarter of the coverage moved a line by 0.14 to 0.37 eV, or 14 to 27% of the species' change to the vacuum level. A line also depends on its structure: bonds 0.02 Å shorter moved one molecule's Hf 4f by 0.22 eV.", "substrate": {"about": "Its own lines are of a hole on one atom near the clean slab's middle, which is only 4 Å under its outermost atoms, moved by their initial-state shifts to the mean of that element's atoms there.", "binding_energy_eV": {"Hf 4f7/2": {"r²SCAN": 21.57, "HSE06": 21.54, "PBEsol": 21.24}, "O 1s": {"r²SCAN": 535.48, "HSE06": 535.48, "PBEsol": 535.65}}, "standard_deviation_of_those_atoms'_levels_in_r²SCAN_eV": {"Hf": 0.1, "O": 0.33}, "electronic_permittivity_in_the_slab's_middle_in_r²SCAN": 4.5, "change_of_the_vacuum_level_from_the_clean_face's_in_r²SCAN_eV": 0.19}, "lines": [{"line": "Si 2p3/2", "atom": "Si1", "which_is": "Si in Cl3Si, bonded to 3 Cl, and to O of the surface", "atoms_like_it_with_itself": 1, "bond_lengths_ang": {"Cl": [2.02, 2.03, 2.09], "surface O": [1.6]}, "height_over_the_clean_face's_outermost_heavy_atom_ang": 1.6, "binding_energy_eV": {"r²SCAN": 108.82, "HSE06": 108.91, "PBEsol": 108.58}, "shifts": [{"from": "free SiCl4's Si bonded to 4 Cl", "eV": {"r²SCAN": -1.38, "HSE06": -1.37, "PBEsol": -1.41}, "initial-state_part_in_r²SCAN_eV": -0.36, "final-state_part_in_r²SCAN_eV": -1.02}], "in_r²SCAN": {"bader_charge_without_and_with_the_hole_e": [2.98, 2.62], "species'_gain_of_bader_electrons_with_the_hole": 0.3, "correction_for_the_hole's_images_already_included_eV": 2.66}}, {"line": "Cl 2p3/2", "atom": "Cl2", "which_is": "Cl, bonded to 2 Hf of the surface", "atoms_like_it_with_itself": 1, "bond_lengths_ang": {"surface Hf": [2.55, 2.99]}, "height_over_the_clean_face's_outermost_heavy_atom_ang": 0.9, "binding_energy_eV": {"r²SCAN": 203.41, "HSE06": 203.4, "PBEsol": 203.47}, "shifts": [{"from": "free SiCl4's Cl bonded to Si", "eV": {"r²SCAN": -3.3, "HSE06": -3.32, "PBEsol": -3.23}, "initial-state_part_in_r²SCAN_eV": -1.61, "final-state_part_in_r²SCAN_eV": -1.69}], "in_r²SCAN": {"bader_charge_without_and_with_the_hole_e": [-0.7, 0.02], "species'_gain_of_bader_electrons_with_the_hole": 0.24, "correction_for_the_hole's_images_already_included_eV": 2.44}}, {"line": "Cl 2p3/2", "atom": "Cl3", "which_is": "Cl in Cl3Si, bonded to Si, and to Hf of the surface", "atoms_like_it_with_itself": 1, "bond_lengths_ang": {"Si": [2.09], "surface Hf": [2.95]}, "height_over_the_clean_face's_outermost_heavy_atom_ang": 1.7, "binding_energy_eV": {"r²SCAN": 205.63, "HSE06": 205.64, "PBEsol": 205.57}, "shifts": [{"from": "free SiCl4's Cl bonded to Si", "eV": {"r²SCAN": -1.09, "HSE06": -1.08, "PBEsol": -1.13}, "initial-state_part_in_r²SCAN_eV": 0.2, "final-state_part_in_r²SCAN_eV": -1.29}], "in_r²SCAN": {"bader_charge_without_and_with_the_hole_e": [-0.74, 0.0], "species'_gain_of_bader_electrons_with_the_hole": 0.16, "correction_for_the_hole's_images_already_included_eV": 2.64}}, {"line": "Cl 2p3/2", "atom": "Cl4", "which_is": "Cl in Cl3Si, bonded to Si", "atoms_like_it_with_itself": 2, "bond_lengths_ang": {"Si": [2.02]}, "height_over_the_clean_face's_outermost_heavy_atom_ang": 3.0, "binding_energy_eV": {"r²SCAN": 205.63, "HSE06": 205.65, "PBEsol": 205.59}, "shifts": [{"from": "free SiCl4's Cl bonded to Si", "eV": {"r²SCAN": -1.08, "HSE06": -1.07, "PBEsol": -1.11}, "initial-state_part_in_r²SCAN_eV": -0.09, "final-state_part_in_r²SCAN_eV": -0.99}], "in_r²SCAN": {"bader_charge_without_and_with_the_hole_e": [-0.73, 0.04], "species'_gain_of_bader_electrons_with_the_hole": 0.15, "range_of_the_like_atoms'_initial-state_shifts_from_this_one_eV": [0.0, 0.07], "correction_for_the_hole's_images_already_included_eV": 2.8}}, {"line": "Hf 4f7/2", "atom": "Hf5", "which_is": "surface Hf bonded to 6 O, and to Cl of the species", "atoms_like_it_with_itself": 3, "bond_lengths_ang": {"O": [2.05, 2.14, 2.15, 2.18, 2.18, 2.19], "species Cl": [2.55]}, "height_over_the_clean_face's_outermost_heavy_atom_ang": -1.3, "binding_energy_eV": {"r²SCAN": 21.65, "HSE06": 21.63, "PBEsol": 21.31}, "shifts": [{"from": "the substrate's own line", "eV": {"r²SCAN": 0.09, "HSE06": 0.09, "PBEsol": 0.07}, "initial-state_part_in_r²SCAN_eV": 0.05, "final-state_part_in_r²SCAN_eV": 0.04}], "in_r²SCAN": {"bader_charge_without_and_with_the_hole_e": [2.62, 2.74], "range_of_the_like_atoms'_initial-state_shifts_from_this_one_eV": [-0.14, 0.27], "correction_for_the_hole's_images_already_included_eV": 2.25}}, {"line": "O 1s", "atom": "O6", "which_is": "surface O bonded to 2 Hf, and to Si of the species", "atoms_like_it_with_itself": 1, "bond_lengths_ang": {"Hf": [2.25, 2.29], "species Si": [1.6]}, "height_over_the_clean_face's_outermost_heavy_atom_ang": 0.2, "binding_energy_eV": {"r²SCAN": 536.94, "HSE06": 536.93, "PBEsol": 536.98}, "shifts": [{"from": "the substrate's own line", "eV": {"r²SCAN": 1.46, "HSE06": 1.45, "PBEsol": 1.33}, "initial-state_part_in_r²SCAN_eV": 0.75, "final-state_part_in_r²SCAN_eV": 0.71}], "in_r²SCAN": {"bader_charge_without_and_with_the_hole_e": [-1.51, -0.89], "correction_for_the_hole's_images_already_included_eV": 2.5}}], "agreement_of_the_functionals": {"shifts_whose_sign_they_agree_on": 5, "shifts_whose_sign_they_disagree_on": 0, "other_shifts_within_0.1_eV_of_zero_in_one_or_more": 1, "their_mean_span": "0.06 eV, or 4% of the shifts' mean size"}, "clean_face's_top_atoms'_binding_energies_in_r²SCAN_eV": ["O bonded to 2 Hf, 0.0 Å deep: 534.35", "Hf bonded to 6 O, 1.4 Å deep: 21.67", "O bonded to 3 Hf, 0.5 Å deep: 535.17", "Hf bonded to 7 O, 1.4 Å deep: 21.33", "O bonded to 4 Hf, 2.2 Å deep: 535.37", "O bonded to 3 Hf, 1.0 Å deep: 535.04", "O bonded to 3 Hf, 2.5 Å deep: 535.28"], "structure": {"about": "In Å, with z along the outward normal. The atoms with lines are numbered, and the rest of the species and the slab's nearest atoms follow.", "cell_ang": [[11.87, 0.0, 0.0], [-4.945, 11.033, 0.0], [0.0, 0.0, 22.0]], "atoms": ["Si1 0.00 0.00 0.00", "Cl2 -3.85 1.44 -0.76", "Cl3 -1.29 -1.64 0.05", "Cl4 -0.73 1.34 1.33", "Hf5 -4.39 0.29 -2.97", "O6 0.14 0.70 -1.43", "Cl 1.76 -0.74 0.68", "O -6.32 -0.23 -2.52", "O -4.02 -1.74 -3.53", "O -3.16 1.85 -3.79", "O -5.62 2.09 -3.17", "O -2.33 -0.21 -2.48", "O -4.79 0.17 -5.12", "Hf -1.48 1.77 -2.56", "Hf 1.36 -0.04 -3.22", "O -0.36 1.00 -4.06", "O 0.13 -1.62 -2.82", "O -0.03 3.34 -2.50", "Hf -1.92 -2.21 -2.77", "O -2.45 3.67 -2.17", "O 3.09 -0.06 -2.12", "O 2.27 1.92 -3.59", "Hf -4.37 3.72 -3.06", "Hf -3.66 -1.66 -5.62", "Hf -7.55 1.50 -2.84", "Hf -3.51 1.77 -5.91", "O -2.37 -0.08 -5.82", "O -0.67 -3.96 -2.53", "O -3.13 -3.77 -2.09", "O -5.47 4.48 -1.64"]}, "run_times": ["the ground state of a slab in VASP, in PBEsol and then r²SCAN and then HSE06, with its answer to a field (113 atoms): 3,000 s on 16 vCPUs (AMD EPYC).", "a core hole of a slab in VASP, in PBEsol and then r²SCAN and then HSE06, 6 runs (113 atoms): 1,437 to 3,316 s each on 16 vCPUs (AMD EPYC, Intel Xeon)."]}